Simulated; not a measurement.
{"molecule": "GaClBr", "what": "The cross section and rate for the ionisation of bromochlorogallium by electrons, with its polarisability, in the gas", "formula": "BrClGa", "about": "Each species is calculated as one molecule in vacuum, in its lowest form found. Molecules are chosen to fill series, and some have never been made.", "series": ["The ions of MClBr, in the gas", "The ions of GaBrX, in the gas", "The ions of GaClX, in the gas", "The ions of GaClₙBr, in the gas", "The ions of GaCl₂₋ₙBrₙ, in the gas", "The ions of GaClBrₙ, in the gas"], "method": {"structure": "The lowest form found of the neutral, a doublet, from starts that the learned potential OrbMol-v2 proposed. It was relaxed in ωB97X-D3(BJ), in PySCF.", "cross_section": "The binary-encounter-Bethe (BEB) model of Kim and Rudd (Phys. Rev. A 50, 3954), a formula with no fitted constant, on the binding and kinetic energies of Hartree–Fock orbitals from PySCF 2.15.1. Those are in def2-TZVP. The level with the largest share (96%) of the orbital that ωB97X-D3(BJ)'s ion lacks is moved to ωB97M-V's vertical ionisation energy, as is any that lies above that, and the others keep Hartree–Fock's energies, which are often too deep. The rates depend strongly on those levels, so they're rougher than the peak. It's the total over all the ions that a collision gives, but leaves out excitation followed by autoionisation. Orbitals of like energies are listed together. Atoms beyond Ne have that basis uncontracted, and SBKJC core potentials, after Huo and Kim (Chem. Phys. Lett. 319, 576). Ionisation from those cores is left out.", "on_G₀W₀'s_levels": "The same sum, on ωB97X-D3(BJ)'s orbitals in that basis, with their binding energies from PySCF's G₀W₀ (density-fitted, by analytic continuation), and with no level moved. Each estimates a band of the photoelectron spectrum, without spin–orbit coupling, though beyond about 20 eV a real band often breaks up into satellites. Levels that DFT puts deeper than 40 eV only keep DFT's energies, and are marked so. A level's make-up is Löwdin's, in the free atoms' orbitals. Each spin has levels of its own, which only roughly stand for the ion's multiplets.", "dipole_and_polarisability": "ωB97M-V without its VV10 term, in PySCF, with all electrons in x2c-TZVPPall and diffuse functions. The polarisability is the electronic part alone, from the dipole in small static fields."}, "checks_against_measurements": ["On 13 measured peak cross sections of main-group molecules (etchants, CO2 and halides of Si, Ga, Ge and Sn), BEB on Hartree–Fock's levels is off by a mean of 1.54 Å² (20.6%), and it misses the limits that were set beforehand (20% in values, 50% in their differences, and 85% of those with the right sign). Its mean signed error is -9.8%, and its largest is 3.71 Å². Its differences between related molecules are 38% off, and 10 of the 11 that are clearly not zero have the right sign. On those 13, BEB on G₀W₀'s levels is off by 22.7%, and misses the limits too. On 7 more (alcohols, oxides of nitrogen and C2H2), which are too few to judge, the two are off by 12.5% and 20.6%, or 16.1% and 19.5% with a rough value for SiMe4.", "The rates, and the cross sections away from the peak, aren't checked.", "On 240 measured photoelectron bands up to 20 eV, of 50 small closed-shell molecules with no metal (matched in order), G₀W₀ is off by a mean of 0.24 eV (1.6%) and at most 1.0 eV, which passes the limit of 3% that was set beforehand. On 58 measured first bands of closed shells, many with heavy atoms, G₀W₀ is off by a mean of 0.15 eV (1.3%) and at most 0.5 eV, which passes the limit of 3% that was set beforehand. Radicals' aren't checked.", "On 16 measured polarisabilities (of hydrides, halides, three metallocenes and OsO4), ωB97M-V is off by a mean of 0.31 Å³ (3.6%), which passes the limit of 6% that was set beforehand, as do its trends. It had no case like this one, so this counts as unchecked."], "vertical_ionisation_energy_eV": {"ωB97M-V": 9.1, "PBE0-D3(BJ)": 9.1, "r²SCAN-D4": 9.18, "B2GP-PLYP-D3(BJ)": 9.03, "CCSD(T)": 9.03}, "Hartree–Fock_orbitals_[binding_eV,kinetic_eV,electrons]": [[9.6, 23.6, 1, "moved to the ionisation energy"], [11.7, 19.0, 4], [12.6, 24.0, 1], [12.9, 22.6, 4], [13.8, 23.3, 1], [15.5, 21.7, 1], [16.6, 21.0, 1], [27.9, 20.1, 2], [29.2, 27.8, 2], [33.8, 348.6, 10], [125.0, 166.7, 6], [181.0, 88.6, 2]], "BEB_cross_section_Å²": {"10 eV": 0.0894, "12 eV": 0.368, "15 eV": 1.84, "20 eV": 4.42, "30 eV": 7.43, "50 eV": 9.62, "70 eV": 9.9, "100 eV": 9.42, "200 eV": 7.32, "500 eV": 4.34, "1000 eV": 2.68}, "its_peak": {"eV": 66, "Å²": 9.91}, "BEB_rate_coefficient_for_Maxwellian_electrons_m³_per_s": {"kT = 2 eV": {"value": 2.9e-16, "with_the_methods'_highest_and_lowest_ionisation_energies": [2.8e-16, 2.9e-16]}, "kT = 3 eV": {"value": 2.4e-15, "with_the_methods'_highest_and_lowest_ionisation_energies": [2.3e-15, 2.4e-15]}, "kT = 5 eV": {"value": 1.5e-14, "with_the_methods'_highest_and_lowest_ionisation_energies": [1.5e-14, 1.5e-14]}, "kT = 10 eV": {"value": 7.6e-14, "with_the_methods'_highest_and_lowest_ionisation_energies": [7.6e-14, 7.6e-14]}}, "on_G₀W₀'s_levels": {"G₀W₀_levels_[binding_eV,kinetic_eV,electrons,make-up]": [[9.1, 26.0, 1, "35% Ga 4s, 24% Br 4p"], [11.1, 20.4, 3, "84% Br 4p"], [11.3, 19.8, 1, "87% Br 4p"], [12.1, 23.3, 2, "79% Cl 3p"], [12.3, 23.3, 3, "68% Cl 3p, 20% Br 4p"], [13.0, 25.0, 1, "44% Br 4p, 43% Cl 3p"], [14.8, 22.4, 1, "37% Cl 3p, 32% Ga 4s"], [15.4, 22.0, 1, "39% Ga 4s, 32% Cl 3p"], [23.9, 55.5, 1, "69% Br 4s"], [24.3, 63.9, 1, "65% Br 4s"], [24.8, 88.6, 1, "59% Cl 3s, 20% Ga 3d"], [25.1, 98.9, 1, "55% Cl 3s, 23% Ga 3d"], [27.7, 270.8, 2, "78% Ga 3d"], [27.8, 310.6, 1, "89% Ga 3d"], [27.8, 348.5, 7, "98% Ga 3d"], [106.8, 165.6, 6, "100% Ga 3p", "DFT's"], [157.6, 87.9, 2, "100% Ga 3s", "DFT's"]], "BEB_cross_section_Å²": {"10 eV": 0.0824, "12 eV": 0.488, "15 eV": 2.27, "20 eV": 5.02, "30 eV": 8.21, "50 eV": 10.4, "70 eV": 10.7, "100 eV": 10.1, "200 eV": 7.92, "500 eV": 4.75, "1000 eV": 2.95}, "its_peak": {"eV": 65, "Å²": 10.7}, "BEB_rate_coefficient_for_Maxwellian_electrons_m³_per_s": {"kT = 2 eV": 3.5e-16, "kT = 3 eV": 2.8e-15, "kT = 5 eV": 1.8e-14, "kT = 10 eV": 8.5e-14}, "agreement": "Its first level, at 9.12 eV, is within 1% of ωB97M-V's vertical ionisation energy without its spin–orbit shift. Its peak is 8% above that on Hartree–Fock's levels, and its rate at kT = 3 eV is 19% above theirs."}, "in_ωB97M-V": {"dipole_moment_D": 1.75, "mean_polarisability_Å³": 10.3}, "atoms_in_ωB97X-D3(BJ)_Å": "Ga 0.000 0.000 0.000; Cl -0.458 1.165 1.753; Br 2.208 -0.348 -0.535", "run_times": ["ωB97X-D3(BJ) relaxations of a neutral species, with its vibrations, and its single points in four functionals and with spin–orbit coupling, and its ions at that structure, its Hartree–Fock orbitals and its dipole in small fields, in PySCF (3 atoms): 141 s on 4 vCPUs (Intel Xeon).", "ωB97X-D3(BJ) single points of a neutral and its cation, with the neutral's Hartree–Fock orbitals and G0W0 levels, in PySCF (3 atoms): 66 s on 4 vCPUs (AMD EPYC)."]}